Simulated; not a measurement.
{"formula": "Ca3Pd2Zn2P4", "space_group": "P-3m1", "property": "optical response and colour of a metal", "method": {"name": "r²SCAN", "program": "dft", "known_error": "In our tests on 21 metals, its reflectance near 633 nm missed the measured one by 4 percentage points in the median, but by 19 to 28 in copper, TiN and AuAl₂, and in an earlier test by 38 in VN."}, "notes": ["The spectrum is that of independent particles, without local fields or spin–orbit coupling. The free electrons' damping isn't calculated, but taken as 0.1 eV. The transitions between bands are smeared by 0.1 eV, and their lifetimes, which would smooth peaks and dips, are left out.", "A reflectance is a flat surface's at normal incidence, and the colour is that of its mirror reflection in daylight. They and ε are means over polarisations. The film is free-standing and has that mean ε, and the sunlight is AM1.5G. The sphere is far smaller than the wavelength, and a value for a range is a mean over photon energy. The dip is the lowest clear local minimum from 390 to 750 nm, and its place is only rough.", "The lowest plasmon is taken as the first energy at which ε₁ rises through zero with an ε₂ under 2, or under 5 if that zero is sharp. The strongest peak of energy loss can lie far higher."], "structure": {"cell": {"a": 4.046, "c": 15.158}, "sites": [["Ca", "1a", 0, 0, 0], ["Ca", "2c", 0, 0, 0.2757], ["Pd", "2d", "1/3", "2/3", 0.1373], ["Zn", "2d", "1/3", "2/3", 0.5598], ["P", "2d", "1/3", "2/3", 0.3943], ["P", "2d", "1/3", "2/3", 0.8602]], "relaxed_in": "r²SCAN", "starting_structure": "a calculated one, made by putting other elements into a structure from the Materials Project or the Crystallography Open Database and relaxing it with the learned potential PET-OMat"}, "values": {"unscreened_plasma_energy_of_free_electrons_eV": 3.79, "least_unscreened_plasma_energy_over_polarisations_eV": 0.35, "polarisation_of_plasmon_and_onset": "across c", "lowest_plasmon_eV": 1.55, "interband_onset_eV": null, "width_of_clear_window_above_plasmon_eV": 0.0, "reflectance_percent": {"450 nm": 30, "550 nm": 31, "633 nm": 36, "650 nm": 34}, "permittivity_at_633_nm": {"ε1": 9.2, "ε2": 8.6}, "dip_in_reflectance": {"wavelength_nm": 520, "reflectance_percent": 28}, "interband_ε2": {"0.5 eV": 0.58, "0.75 eV": 5.9, "1 eV": 10, "1.25 eV": 3.7, "1.5 eV": 1.7, "2 eV": 9.2, "3 eV": 9.4, "5 eV": 8.0}, "colour_CIELAB": {"L*": 63, "a*": 7, "b*": 2, "C*": 8}, "sunlight_absorbed_by_an_opaque_piece_percent": 60, "daylight_through_a_10_nm_film_percent": 52, "width_of_hyperbolic_range_eV": 0.47, "absorption_of_a_small_sphere_in_water_um2_per_um3": {"400 to 700 nm": 12, "700 to 1350 nm": 11}, "mean_interband_ε2_from_800_to_2500_nm": 5.1}, "ground_state": {"method": "r²SCAN", "program": "dft", "energy_above_hull_meV_per_atom": 14, "magnetic_order": "none"}, "notes_on_the_results": {"notes": ["The free electrons' plasma energy is 3.79 eV (4.6 across c and 0.3 along c). The plasmon is given for light polarised across c, where the crystal conducts best. With the transitions between bands, the lowest plasmon lies at 1.55 eV, where that polarisation's ε₁ rises through zero and ε₂, with the free electrons' part, is 2.6. With such a loss a zero counts only if its width is under a fifth of its energy, and this one's width is 0.19 eV, which depends on the assumed damping. By axis, the lowest plasmons are: 1.55 eV across c and none under 8 eV along c.", "Up to 8 eV, the mean ε₂ of the transitions between bands has local peaks of 11 at 1.0 eV, 9.1 at 2.0 eV, 10 at 3.2 eV and 13 at 4.0 eV. For light polarised across c, the ε₂ of the transitions between bands is already over 1 at 0.3 eV, the lowest energy that is looked at, so no onset is given. It is over 1 at the plasmon, so no clear window, in which it would stay under 1, opens there.", "Between 0.5 and 5 eV, a small sphere of it in water absorbs with its most prominent peak at 1.44 eV, where its cross-section for each volume is 31 μm² per μm³ and ε is −3.0 + 3.3i for the polarisation that absorbs most. By 5 eV that cross-section has risen further, to 53. The sphere's plasmon needs ε₁ near −3.5 and a small ε₂.", "From 0.32 eV to 0.79 eV the crystal is hyperbolic: ε₁ is negative for one polarisation and positive for another, and in both larger in size than ε₂. The loss matters least at 0.48 eV, where ε is −73 + 19i across c and 8.5 + 0.29i along c. Its lower end is set by the positive ε₁, and just beyond it ε is 3.9 + 4.3i along c. Its upper end is set by the negative ε₁, and just beyond it ε is −14 + 15i across c. The next widest such range is from 1.10 to 1.42 eV."]}, "run_times": {"this_property": ["r²SCAN single point with independent-particle optics (11 atoms, 324 k-points, 144 bands, k·p interpolation between the k-points): 56 s on 4 vCPUs (AMD EPYC)."]}}